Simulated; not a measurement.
{"formula": "Zn3In2S6", "space_group": "P3m1", "property": "surface energy and band edges", "of": {"face": "(0 0 0 1)", "terminations": ["S, with Zn at 0.68 Å beneath it as cut", "S, with In at 1.01 Å beneath it as cut"]}, "method": {"name": "r²SCAN+rVV10 on a slab", "program": "dft"}, "notes": ["The cut breaks no bond between nearest neighbours.", "The slab's two sides differ, so its energy and stress are their means, and any pair of numbers is in the order of the terminations.", "The slab is bare and stoichiometric. A learned potential (PET-OMat) chose its cut."], "caution": "Some of these results are doubtful; see the notes after them.", "structure": {"cell": {"a": 3.859, "c": 18.157}, "sites": [["Zn", "1a", 0, 0, 0], ["Zn", "1a", 0, 0, 0.4221], ["Zn", "1b", "1/3", "2/3", 0.5892], ["In", "1b", "1/3", "2/3", 0.1845], ["In", "1c", "2/3", "1/3", 0.7957], ["S", "1a", 0, 0, 0.2401], ["S", "1a", 0, 0, 0.556], ["S", "1a", 0, 0, 0.8764], ["S", "1b", "1/3", "2/3", 0.0461], ["S", "1b", "1/3", "2/3", 0.3847], ["S", "1b", "1/3", "2/3", 0.7232]], "relaxed_in": "r²SCAN+rVV10", "starting_structure": "a calculated one from the Materials Project", "slab": {"atoms": 22, "thickness_A": 36.3, "surface_cell": {"a": 3.86, "b": 3.86, "gamma": 120.0}}}, "values": {"mean_surface_energy_J_per_m2": null, "ionisation_energy_eV": null, "electron_affinity_eV": null}, "ground_state": {"method": "r²SCAN+rVV10", "program": "dft", "energy_above_hull_meV_per_atom": 78, "magnetic_order": "none"}, "notes_on_the_results": {"notes": ["As cut, the slab seems to have an electric field inside, from a polar cut or from charge that passes between its sides, and it wasn't relaxed. Another termination of this face needn't have one. Such a field tilts a slab's levels, and makes its energy depend on its thickness. So its figures are unreliable, and none is given as a value.", "The remaining notes are on the crystal's structure and ground state.", "In r²SCAN+rVV10, a gap as narrow as this crystal's is often half the real one, or less."], "on_the_method": {"known_error": "None applies, since it gives no value."}}, "run_times": {"this_property": ["The learned potential PET-OMat, first guess at the structure, which DFT may not use (11 atoms): 9 s on 4 vCPUs (AMD EPYC).", "The learned potential PET-OMat, screening and relaxations of candidate slabs, 6 runs (at most 128 atoms): from 60 s (1 face) to 4.2 min (14 faces) on 16 vCPUs, summing to 13 min.", "r²SCAN+rVV10 single point, 36 runs: from 9 s (22 atoms, 64 k-points, cell with vacuum) to 14 min (132 atoms, 21 k-points, cell with vacuum) on 16 vCPUs (AMD EPYC), summing to 91 min.", "r²SCAN+rVV10 single point, 4 runs (11 atoms): from 9 s (128 k-points) to 41 s (176 k-points) on 4 vCPUs (AMD EPYC), summing to 1.9 min.", "r²SCAN+rVV10 relaxation in a fixed cell, 7 runs (cell with vacuum): from 59 s (66 atoms, 8 k-points, 5 steps) to 5.0 min (99 atoms, 8 k-points, 18 steps) on 16 vCPUs (AMD EPYC), summing to 20 min.", "r²SCAN+rVV10 single point with band energies, 3 runs (99 atoms, bands at 11 k-points, cell with vacuum): from 2.5 min (10 k-points) to 6.0 min (27 k-points) on 16 vCPUs (AMD EPYC), summing to 12 min.", "r²SCAN+rVV10 single point with band energies, 2 runs (11 atoms, bands at 1 k-point): 10 s (98 k-points) and 10 s (144 k-points) on 4 vCPUs (AMD EPYC).", "HSE06 single point with band energies (11 atoms, 98 k-points, bands at 1 k-point): 70 s on 16 vCPUs (Intel Xeon).", "HSE06 single point (66 atoms, 6 k-points, cell with vacuum): 9.0 min on 16 vCPUs (AMD EPYC).", "Together these used 39 vCPU-hours.", "These runs were for 10 cuts of its faces together."]}}